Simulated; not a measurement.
{"formula": "RuO2", "space_group": "P4_2/mnm", "property": "relaxed structure and ground state", "method": {"name": "r²SCAN+D4", "program": "dft", "in_general": "The crystal is relaxed with density functional theory in a plane-wave PAW code, using r²SCAN+D4, with spin. That is r²SCAN, a meta-GGA functional, with the D4 correction for dispersion forces. DFT starts from a learned potential's guess (PET-MAD or PET-OMat) where that lies near the starting structure, and from the starting structure too where the guess goes far. A few collinear magnetic orders are tried wherever a moment survives, and the relaxation keeps the starting symmetry unless such an order lowers it. All this is at 0 K, for perfectly ordered crystals, without zero-point energy, spin–orbit coupling or a Hubbard U. D4 adds an attraction between pairs of atoms, whose strength goes by their elements, their numbers of neighbours and their estimated charges, and a term for triples. For many elements the pairs' strength can change abruptly with the number of neighbours, which put steps of up to 40 meV per atom in the energies of their measured crystals as we scaled the cells. Such steps turned up with Be, Na, Mg, K, Ca, Cr, Mn, Fe, Co, Ni, Rb, Sr, Tc, Ru, Pd, In, Sn, Cs, Ba, Eu, Re, Os, Tl and Pb, though seldom with some of them. Smaller ones, of up to about 7 meV per atom, also turned up with some of the other elements, most often Mo and W.", "caveats": ["The ground state's runs didn't search the filling of the open d or f shell, so a state of lower energy, perhaps with a gap, may have been missed."]}, "notes": ["The dispersion term of r²SCAN+D4 can change abruptly with an atom's number of neighbours. As we scaled measured crystals' cells, this put steps of up to 19 meV per atom in the energies of some with Ru. We didn't check this crystal or its elements' references for such a step. One could make its cell and energy wrong."], "values": {"volume_Å3_per_atom": 10.43, "density_g_per_cm3": 7.06, "formation_energy_eV_per_atom": -1.231, "band_gap_eV": 0.0, "magnetic_order": "antiferromagnetic", "net_spin_moment_μB_per_formula_unit": 0.0, "largest_atomic_spin_moment_μB": 0.74}, "structure": {"cell": {"a": 4.487, "c": 3.107}, "sites": [["Ru", "2a", 0, 0, 0], ["O", "4f", 0.3046, 0.3046, 0]], "relaxed_in": "r²SCAN+D4", "starting_structure": "a measured one from the Crystallography Open Database", "before_relaxation": {"space_group": "P4_2/mnm", "cell": {"a": 4.492, "c": 3.107}, "sites": [["Ru", "2a", 0, 0, 0], ["O", "4f", 0.3058, 0.3058, 0]]}}, "measured": ["Measured at an unlisted temperature: a = 4.492 Å and c = 3.107 Å (Baur and Khan, Acta Crystallographica B, 1971; COD 9007541). The relaxed volume is 0.2% smaller. In the measured cell, the relaxed fractional coordinates put every atom within 0.01 Å of its measured place."], "notes_on_the_results": {"notes": ["Relaxed RuO₂: space group P4_2/mnm, 6 atoms in the primitive cell, 10.43 Å³ per atom, 7.06 g/cm³", "Neighbours: Ru has 6 O (2 at 1.93 and 4 at 1.99 Å) [RuO₆ octahedron, angles 77 to 103°]. O has 3 Ru (1 at 1.93 and 2 at 1.99 Å). The shortest Ru–Ru distance is 3.11 Å.", "Formation energy: −1.231 eV per atom, from hcp Ru (space group P6_3/mmc) and O₂ molecules.", "Magnetism: antiferromagnetic, with no net moment. Spins are parallel out to 3.11 Å, and opposed in all of the Ru–Ru pairs at 3.53 Å and in none at 4.49 Å. The spins form alternating (100) layers, 2.2 Å apart. The moments within atomic spheres, whose radii are about 0.4 of each atom's shortest bond and so grow with it, are Ru ±0.74 μB.", "This is the lowest state found from nine collinear starts. On the structure relaxed from parallel spins, rougher runs with fewer k-points give the states these energies in meV per Ru, by the share of Ru–Ru pairs that are opposed: this order (none at 3.10 Å, all at 3.52 Å and none at 4.47 Å), −29; all at 3.10 Å, half at 3.52 Å and half at 4.47 Å (0.5 μB on Ru), −5.4; all at 3.10 Å, half at 3.52 Å and none at 4.47 Å (0.4 μB on Ru), −3.7; all at 3.10 Å, half at 3.52 Å and all at 4.47 Å (0.5 μB on Ru), −2.4; no moments, 0. With each relaxed and with the full k-points, this state lies 28 meV per Ru below the state without moments. The list leaves out further states, from +3.3 up.", "Band gap (r²SCAN+D4): none, so it is a metal. The density of states at the Fermi level, averaged over about 0.1 eV, is 0.38 per eV per atom."]}, "run_times": {"this_calculation": ["r²SCAN+D4 single point, 14 runs: from 2 s (6 atoms, 384 k-points, light settings) to 87 s (6 atoms, 1,408 k-points, spin-polarised) on 4 vCPUs, summing to 5.8 min.", "r²SCAN+D4 relaxation, 2 runs (6 atoms, 588 k-points): 17 s (6 steps) and 20 s (5 steps) on 4 vCPUs.", "r²SCAN+D4 relaxation, 2 runs (6 atoms, 5 steps): 9 s (1,408 k-points) and 29 s (588 k-points, spin-polarised) on 16 vCPUs (AMD EPYC).", "r²SCAN+D4 single point with band energies (6 atoms, 1,408 k-points, bands at 527 k-points, spin-polarised): 16 s on 16 vCPUs (AMD EPYC).", "Together these used 40 vCPU-minutes."]}}